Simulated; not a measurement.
{"formula": "Co2CrO5", "space_group": "C2/c", "property": "effective masses", "method": {"name": "r²SCAN+U without spin–orbit coupling or phonons, as the bare bands' conductivity masses, averaged over each edge's carriers at 300 K", "program": "The DFT code and BoltzTraP2 26.3.1", "known_error": "We have no test on magnets, whose masses depend strongly on the functional and the U."}, "notes": ["A carrier's mass is the harmonic mean over directions.", "The distance to the next band is the least at one k-point, among the states within 0.1 eV of the edge.", "The masses are averaged over magnetic domains.", "The moments are held in their order, which a real crystal may have lost at 300 K. Another order, even of nearly the same energy, can halve or double a heavy mass.", "Values are capped at 50 mₑ. A heavier mass is only rough, and the interpolation's noise can make it far too light.", "These masses can depend strongly on the U, and with the same U two codes differed by a quarter in one of our tests. Real carriers in such a crystal may hop as small polarons, which are left out.", "The remaining notes are on the crystal's structure and ground state.", "r²SCAN+U can choose the wrong magnetic order, or give one to a crystal that really has none."], "caution": "Some of these results are doubtful; see the notes after them.", "structure": {"cell": {"a": 9.284, "b": 4.89, "c": 6.881, "beta": 111.79}, "sites": [["Co", "8f", 0.12, 0.4926, 0.2079], ["Cr", "4a", 0, 0, 0], ["O", "4e", 0, 0.7996, 0.25], ["O", "8f", 0.0852, 0.3453, 0.4439], ["O", "8f", 0.1882, 0.1522, 0.153]], "relaxed_in": "r²SCAN+U (U = 2.3 eV on Co and 1 eV on Cr)", "starting_structure": "a calculated one from the Open Quantum Materials Database"}, "values": {"electron_mass_mₑ": 2.7, "electron_masses_by_direction_mₑ": {"along a": 1.1, "along b": 4.1, "normal to the ab plane": "over 50"}, "electron_density_of_states_mass_mₑ": 7.2, "effective_density_of_conduction_states_at_300_K_per_cm3": 4.8e+20, "distance_to_the_next_conduction_band_of_its_spin_eV": 0.12, "hole_mass_mₑ": 1.9, "hole_masses_by_direction_mₑ": {"at 8° from a": 1.1, "at 8° from the normal to the ab plane": 2.3, "along b": 4.0}, "hole_density_of_states_mass_mₑ": 2.6, "effective_density_of_valence_states_at_300_K_per_cm3": 1e+20, "distance_to_the_next_valence_band_of_its_spin_eV": 0.2}, "ground_state": {"method": "r²SCAN+U", "program": "dft", "energy_above_hull_meV_per_atom": 96, "magnetic_order": "antiferromagnetic"}, "notes_on_the_results": {"notes": ["Electrons: 1.15 mₑ along a, 4.06 along b and 94 normal to the ab plane, with a harmonic mean of 2.66. Their density-of-states mass, with all bands and valleys, is 7.16 mₑ. At the edge's own wavevector, the next band of its spin lies 0.25 eV higher. Among the states within 0.1 eV of the edge, that vertical distance falls to about 0.12 eV.", "The gap of these bands, 0.65 eV, is well under HSE06's, 1.53, but HSE06 can overstate the gaps of such compounds, so either may be the nearer.", "The magnetic cell is twice as large as the crystal's primitive cell. That folds the bands, so the next band can be the same one, brought from another wavevector.", "The remaining notes are on the crystal's structure and ground state.", "In our tests on oxides of tetravalent or pentavalent Cr, so narrow a gap in r²SCAN with a U was typically a quarter of HSE06's. So it may be several times too narrow, though the only one that we could set against measurement was too wide."]}, "run_times": {"this_property": ["r²SCAN+U single point with band energies, 5 runs (32 atoms, 144 k-points, spin-polarised): from 70 s (bands at 98 k-points) to 2.6 min (bands at 320 k-points) on 16 vCPUs (AMD EPYC), summing to 9.7 min.", "BoltzTraP2, band interpolation and Boltzmann transport (32 atoms, 10 bands, 628 irreducible k-points): 13 s on 4 vCPUs (AMD EPYC).", "Together these used 2.6 vCPU-hours."]}}